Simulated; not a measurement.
{"formula": "Ag4ZnIn7", "space_group": "P-3m1", "property": "orbital make-up of the electronic states", "method": {"name": "r²SCAN, with Löwdin's projections of the states", "program": "our DFT code", "known_error": "In our tests on 61 crystals, our DFT code and VASP agreed within 0.05 eV on a centre and 1 point on a share nine times in ten, but another choice of orbitals often changes a share by 10 to 60% of itself, and typically moves a centre by 0.1 eV, or by 0.3 for an early metal's d and 0.7 for a metal's p."}, "notes": ["Our DFT code projects the states on free atoms' orbitals, made orthogonal by Löwdin's method, and our own script averages over energy, so counts and shares are approximate.", "A shell's centre is the mean energy of the middle 80% of its filled states, over all its element's atoms, and its marks are the means around their 10% and 90% points. Its count includes its share of the bonds, so a formally empty shell has one too.", "In our tests against measurement (in arXiv:1505.05245 and arXiv:2007.11150), r²SCAN put the d states of Zn and Cd 1.6 to 3.2 eV too high.", "Energies are from the Fermi level, and states are counted down to −12 eV, or −17 for Zn 3d, In 5s and In 5p. A shell may have gaps between its marks, so its centre is a mean and needn't be a level. Weight in a distant band can pull a mark far out, and the centre too.", "Densities of states are of both spins, and are converged to about 5%, except beside narrow peaks and in dips. Those at the Fermi level are averaged over about 0.1 eV, so beside a steep edge they take in its tail.", "The rest of the states lies in shells that aren't named, such as most elements' outer s, or in no orbital, as between the atoms. Most metals' empty p shells aren't projected on, so their neighbours' counts and shares take in part of that weight.", "These states are calculated without spin–orbit coupling, which would split In 5p."], "structure": {"cell": {"a": 3.321, "c": 27.072}, "sites": [["Ag", "2d", "1/3", "2/3", 0.161], ["Ag", "2d", "1/3", "2/3", 0.4177], ["Zn", "1a", 0, 0, 0], ["In", "1b", 0, 0, 0.5], ["In", "2c", 0, 0, 0.2422], ["In", "2d", "1/3", "2/3", 0.6638], ["In", "2d", "1/3", "2/3", 0.9206]], "relaxed_in": "r²SCAN", "starting_structure": "a guess, made by putting other elements into a known structure and scaling its cell"}, "values": {"filled_shells": {"Ag 4d": {"electrons_per_atom": 9.8, "centre_eV": -5.14, "lower_mark_eV": -6.0, "upper_mark_eV": -4.2}, "Zn 3d": {"electrons_per_atom": 10.0, "centre_eV": -7.57, "lower_mark_eV": -7.8, "upper_mark_eV": -7.3}, "In 5s": {"electrons_per_atom": 1.3, "centre_eV": -5.16, "lower_mark_eV": -8.8, "upper_mark_eV": -1.2}, "In 5p": {"electrons_per_atom": 2.1, "centre_eV": -3.54, "lower_mark_eV": -7.7, "upper_mark_eV": -0.6}}, "states_at_the_fermi_level_per_eV_per_atom": 0.35, "mean_states_per_eV_per_atom_in_ranges_from_the_fermi_level": {"−1.5 to 0 eV": 0.36, "−0.3 to 0 eV": 0.32, "0 to 0.3 eV": 0.32, "0 to 1.5 eV": 0.34}, "shares_at_the_fermi_level_percent": {"In 5p": 62, "In 5s": 19, "Ag 4d": 5, "the rest": 14}, "states_at_the_fermi_level_per_eV_per_atom_of_its_element": {"Ag 4d": 0.052, "Zn 3d": 0.008, "In 5s": 0.11, "In 5p": 0.37}}, "ground_state": {"method": "r²SCAN", "program": "our DFT code", "energy_above_hull_meV_per_atom": 82, "magnetic_order": "none"}, "notes_on_the_results": {"notes": ["Within 1.5 eV of the Fermi level the density of states, per eV and atom and averaged over about 0.1 eV, is highest (0.43) at +1.35 eV. Within 1.5 eV of the Fermi level it is lowest (0.29) at +0.60 eV."]}, "run_times": {"this_property": ["Our DFT code, r²SCAN single point with density of states (12 atoms, 432 k-points, 1,587-point k-mesh for the density of states): 32 s on 16 vCPUs (AMD EPYC)."]}}